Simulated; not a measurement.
{"formula": "Ba2SrSnO", "space_group": "Imma", "property": "band gap", "method": {"name": "HSE06, without phonons or spin–orbit coupling, but for the values that name the coupling", "program": "dft", "known_error": "In our tests HSE06 closed several narrow gaps, of up to 0.3 eV, and an optical one of 0.75 eV. A zero can also be false where the real crystal has a lower symmetry."}, "notes": ["The calculation keeps the crystal's symmetry, so it could miss a gap that needs orbitals or charges to order, or atoms to pair."], "caution": "The crystal's structure or ground state is in some doubt; see the notes after the results.", "values": {"band_gap_eV": 0.0, "band_gap_with_spin_orbit_eV": 0.0}, "structure": {"cell": {"a": 7.627, "b": 10.451, "c": 7.654}, "sites": [["Ba", "8g", 0.25, 0.0105, 0.25], ["Sr", "4e", 0, 0.25, 0.9766], ["Sn", "4e", 0, 0.25, 0.5057], ["O", "4a", 0, 0, 0]], "relaxed_in": "r²SCAN+rVV10", "starting_structure": "a calculated one, made by putting other elements into a structure from the Materials Project or the Crystallography Open Database and relaxing it with the learned potential PET-OMat"}, "ground_state": {"method": "r²SCAN+rVV10", "program": "dft", "energy_above_hull_meV_per_atom": 24, "band_gap_eV": 0.0, "band_gap_with_spin_orbit_eV": 0.0, "magnetic_order": "none"}, "notes_on_the_results": {"notes": ["The valence and conduction bands overlap, by at least 0.05 eV.", "When HSE06 is made self-consistent with spin–orbit coupling, any gap is still under 0.05 eV.", "The remaining notes are on the crystal's structure and ground state.", "The ground state's bands, in r²SCAN+rVV10, touch or overlap only slightly, and that functional can close a real gap."]}, "run_times": {"this_property": ["HSE06 single point with band energies (10 atoms, 4×4×4 k-mesh, bands at 6 k-points): 36 s on 16 vCPUs (AMD EPYC).", "HSE06+SOC single point with band energies (10 atoms, 4×4×4 k-mesh, bands at 3 k-points): 2.8 min on 32 vCPUs (AMD EPYC).", "Together these used 98 vCPU-minutes."]}}